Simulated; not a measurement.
{"formula": "Y4Mg3Rh2", "space_group": "P2/m", "property": "relaxed structure and formation energy", "method": {"name": "r²SCAN", "program": "dft", "known_error": "On alloys and other crystals with few anions or none in our tests, it missed measured formation enthalpies by 0.05 eV per atom and volumes by 1.5% on average. Its competing phases and elements may have used any of our builds. Put on one zero, their energies agreed within 0.13 meV per atom in nine of ten, but about one magnetic run in fifty ended in another state."}, "notes": ["A learned potential took the relaxation's first steps, and DFT finished it. No distortion of lower symmetry was looked for, except any that an order of spins or orbitals brings, so the crystal may be unstable against one.", "The hull is built from a list of measured and predicted phases of these elements, in the same method. Most of those were relaxed by a learned potential and then loosely by DFT, which in a few left the potential's cell as it was.", "In our tests the cohesive energies of 22 transition metals missed by 0.4 eV per atom on average, and a compound carries its elements' errors in proportion.", "The states at the Fermi level are averaged over about 0.1 eV.", "A label such as Y1 counts that element's sites, in the structure's order.", "The formation energy is relative to hcp Y (ferromagnetic in r²SCAN, unlike the real metal; the moments lower that metal by about 40 meV per Y atom), hcp Mg and fcc Rh.", "Our list of phases has no other structure of this formula, so none was compared."], "values": {"formation_energy_eV_per_atom": -0.463, "energy_above_hull_meV_per_atom": 21, "cohesive_energy_eV_per_atom": 4.07, "band_gap_eV": 0.0, "states_at_fermi_level_per_eV_per_atom": 0.75, "unenhanced_sommerfeld_coefficient_mJ_per_K2_per_mol_of_atoms": 1.77, "density_g_per_cm3": 4.7, "volume_Å3_per_atom": 24.88, "magnetic_order": "none", "dimensions_of_bonding": 3, "is_polar": false, "nearest_neighbours_Å": {"Y–Rh": 2.7, "Mg–Rh": 2.95}, "neighbours": {"Y1": "2 Rh at 2.70 Å (87° apart), 6 Mg (2 at 3.18, 2 at 3.31 and 2 at 3.49 Å) and 1 Y at 3.47 Å", "Y2": "4 Rh (2 at 2.91 and 2 at 2.98 Å), 6 Mg (2 at 3.47, 2 at 3.50 and 2 at 3.62 Å) and 5 Y (1 at 3.61, 2 at 3.72 and 2 at 3.81 Å)", "Mg1": "2 Rh at 2.95 Å and 8 Y (4 at 3.18 and 4 at 3.47 Å)", "Mg2": "1 Rh at 2.99 Å, 1 Mg at 3.09 Å and 8 Y at 3.31 to 3.62 Å", "Rh": "6 Y (2 at 2.70, 2 at 2.91 and 2 at 2.98 Å), 1 Rh at 2.81 Å and 2 Mg at 2.95 and 2.99 Å"}, "lowest_mixture_of_other_formulas": [{"formula": "Y9Mg5Rh4", "space_group": "P4/mmm", "share_of_atoms": 0.667, "formation_energy_eV_per_atom": -0.486, "structure_is_by_analogy": true}, {"formula": "YMgRh", "space_group": "Pnma", "share_of_atoms": 0.222, "formation_energy_eV_per_atom": -0.664, "structure_is_by_analogy": true}, {"formula": "YMg2", "space_group": "P6_3/mmc", "share_of_atoms": 0.111, "formation_energy_eV_per_atom": -0.108, "structure_is_from": "the Materials Project"}], "energy_above_that_mixture_meV_per_atom": 21}, "structure": {"cell": {"a": 7.589, "b": 3.721, "c": 8.293, "beta": 107.03}, "sites": [["Y", "2m", 0.0798, 0, 0.7185], ["Y", "2m", 0.3964, 0, 0.1703], ["Mg", "1b", 0, 0.5, 0], ["Mg", "2n", 0.3001, 0.5, 0.51], ["Rh", "2n", 0.3274, 0.5, 0.8773]], "relaxed_in": "r²SCAN", "before_relaxation": {"source": "a calculated one, made by putting other elements into a structure from the Materials Project or the Crystallography Open Database and relaxing it with the learned potential PET-OMat", "space_group": "P2/m", "cell": {"a": 7.601, "b": 3.762, "c": 8.236, "beta": 107.15}, "sites": [["Y", "2m", 0.0798, 0, 0.7192], ["Y", "2m", 0.3964, 0, 0.1727], ["Mg", "1b", 0, 0.5, 0], ["Mg", "2n", 0.299, 0.5, 0.5115], ["Rh", "2n", 0.3273, 0.5, 0.8799]]}}, "notes_on_the_results": {"notes": ["No lower state came from starting with parallel or opposed spins."]}, "run_times": {"relaxation_and_ground_state": ["The learned potential PET-MAD, first guess at the structure, which DFT may not use (9 atoms): 16 s on 4 vCPUs (Intel Xeon).", "r²SCAN single point, 3 runs (9 atoms): from 11 s (192 k-points, light settings) to 19 s (36 k-points, spin-polarised) on 4 vCPUs (AMD EPYC), summing to 45 s.", "r²SCAN single point, 9 runs: from 8 s (9 atoms, 150 k-points, spin-polarised, light settings) to 14 s (18 atoms, 96 k-points, spin-polarised, light settings) on 16 vCPUs (AMD EPYC), summing to 1.7 min.", "r²SCAN relaxation (9 atoms, 168 k-points, 5 steps): 11 s on 16 vCPUs (AMD EPYC).", "r²SCAN single point with band energies (9 atoms, 192 k-points, bands at 294 k-points): 11 s on 16 vCPUs (AMD EPYC).", "Together these used 37 vCPU-minutes."]}}